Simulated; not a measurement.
{"formula": "Mn6NiRh5", "space_group": "Immm", "property": "Bader charges", "method": {"name": "r²SCAN, with Bader's analysis of the density", "program": "our DFT code", "known_error": "In our tests on over 100 crystals, our DFT code's and VASP's mean charges of an element differed by 0.01 e in the median, and by about 0.3 e at most, in perchlorates, where our DFT code's match a calculation with all the electrons."}, "notes": ["Sites are numbered by element in the order of the structure's list, and are given only where an element's atoms differ by 0.05 e or more.", "A Bader charge is not an oxidation state: in a salt it's usually smaller, and in an alloy it also counts how the atoms share the space.", "Our own script averages the atoms' charges, and gives any maximum of the density on a bond between two like atoms of a non-metal or metalloid to those atoms.", "Electrons between the atoms, as in an electride, count as an atom's unless the density has a maximum there.", "The remaining notes are on the crystal's structure and ground state.", "r²SCAN can give a metal moments that are too large, or that the real one lacks, and can choose the wrong order.", "r²SCAN's large moments on Mn made several metals' volumes over 5% too large in our tests."], "caution": "The crystal's structure or ground state is in some doubt; see the notes after the results.", "values": {"mean_charges_e": {"Mn": 0.78, "Ni": -0.38, "Rh": -0.86}, "charges_of_unlike_sites_e": {"Rh1": -0.87, "Rh2": -0.89, "Rh3": -0.82}, "mean_basin_volumes_Å3": {"Mn": 10.5, "Ni": 13.5, "Rh": 17.4}}, "structure": {"cell": {"a": 4.258, "b": 6.023, "c": 12.758}, "sites": [["Mn", "4g", 0, 0.2461, 0], ["Mn", "8l", 0, 0.2524, 0.3352], ["Ni", "2b", 0, 0.5, 0.5], ["Rh", "2c", 0.5, 0.5, 0], ["Rh", "4i", 0, 0, 0.1655], ["Rh", "4j", 0.5, 0, 0.3337]], "relaxed_in": "r²SCAN", "starting_structure": "a calculated one from the Alexandria database"}, "ground_state": {"method": "r²SCAN", "program": "our DFT code", "energy_above_hull_meV_per_atom": 0, "magnetic_order": "ferromagnetic", "kind_of_order_is_decided_in_this_method": false}, "notes_on_the_results": {"notes": ["The remaining notes are on the crystal's structure and ground state.", "The magnetic order is undecided, since the lowest states are too close to rank with confidence."]}, "run_times": {"this_property": ["Our DFT code, r²SCAN single point with Bader charges (12 atoms, 540 k-points, spin-polarised): 27 s on 16 vCPUs (AMD EPYC)."]}}